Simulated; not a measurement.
{"formula": "PbS", "space_group": "Fm-3m", "property": "a dopant's or impurity's charge states, levels and formation energy", "of": {"defect": "Re on Pb's site"}, "series": ["Guests on Pb's site in PbS (Fm-3m)", "Re on Pb's site in different crystals"], "results": {"r²SCAN+rVV10": {"method": {"name": "r²SCAN+rVV10 supercell at one k-point, searched from several starting structures in PBEsol, corrected for its size, and set against HSE06's band edges, with the energies of the states that are stable or nearly so from a larger supercell of 128 atoms at four k-points", "program": "VASP 6.6.1 for the supercells and the alignment of the band edges, and our DFT code for the host's permittivities, gap in HSE06 and competing phases, with our own scripts for the search, the relaxations and the size correction", "known_error": "As it's run here, against 33 measured levels of 4d and 5d metals on a site (21 in Si or Ge), this method was 0.18 eV off on average, or 14% of the gap (35% at worst), and mostly too high, where guessing mid-gap is 26% off. Any that it didn't find in the gap (5) count as at its edge. That passed our mark. For impurities of all sorts it missed our pass mark in Ge, since it lacked over a fifth of the levels and it often mistook the change from one guest to another: 29 levels were 24% of the gap off on average, and mostly too high. The tests of the method as it's run here weren't blind: the calculation, and our rules for which values count, were refined after results on those cases had been seen, though nothing was fitted to them. Formation energies were checked only for 8 interstitial 3d metals in Si, and were 0.43 eV (16%) from measured ones on average, and mostly too low.", "formation_energies": "They are VASP's, all lowered by 0.03 eV, which is our DFT code's difference from it on single points at a charge of +2, each with its own elements. That is because VASP's PAW files here are lighter."}, "values": {"host_band_gap_in_HSE06_eV": 0.8, "stable_charges": [2, 1], "further_charges_may_be_stable": true, "transition_levels": [{"charges": "+2/+1", "above_valence_band_eV": null, "below_conduction_band_eV": null}], "formation_energy_with_fermi_level_at_valence_band_top_eV": {"+5": 1.37, "+3": 1.47, "+2": 1.28, "+1": null}, "formation_energy_with_fermi_level_in_mid_gap_eV": 2.09, "growth_for_these_energies": {"favours_the_defect": "most", "chemical_potentials_from_elements_at_0_K_eV": {"Re": 0.0, "Pb": -0.31}, "in_equilibrium_with": ["elemental Re", "solid Pb₂Re₆S₁₁ (structure by analogy)"]}, "unpaired_electrons": {"+2": 3}}, "bader_charges": {"method": "Bader's partition of r²SCAN+rVV10's density in our DFT code, on VASP's structures and spins, in units of e. They are usually much smaller than formal charges.", "by_the_cell's_charge": {"+2": {"guest": 1.39, "atom_that_it_replaces": 1.06, "nearest_neighbours": [{"element": "S", "count": 6, "mean_charge": -0.95, "in_the_perfect_crystal": -1.06}]}}}, "second_code": {"method": "Our DFT code repeated the stable states in r²SCAN+rVV10 as single points on VASP's structures and spins, with its own PAW files and its own energies of the elements. It then searched each for a lower electronic state, with the spin free and the atoms held. The structures, the band edges, any change in a larger supercell and any hydrogen-like estimate are taken from the first calculation, so those aren't checked.", "formation_energy_from_the_elements_in_mid_gap": {"VASP_eV": 2.43, "dft_eV": 2.4, "difference_as_percent": -1.2}, "search_by_charge": {"+2": "It found no state more than 0.05 eV lower."}}}, "HSE06": {"method": {"name": "HSE06 supercell at one k-point, with the atoms relaxed from where r²SCAN+rVV10 left them after a search in PBEsol, and corrected for its size, with r²SCAN+rVV10's changes of energy in a larger supercell of 128 atoms at four k-points", "program": "Our DFT code, after the semilocal runs in VASP 6.6.1, with our own scripts for the search, the relaxations and the size correction", "known_error": "As it's run here, against 33 measured levels of 4d and 5d metals on a site (21 in Si or Ge), this method was 0.12 eV off on average, or 10% of the gap (32% at worst), and mostly too high, where guessing mid-gap is 26% off. Any that it didn't find in the gap (6) count as at its edge. That passed our mark. For impurities of all sorts it missed our pass mark in Ge, since it lacked over a fifth of the levels and it often mistook the change from one guest to another: 30 levels were 24% of the gap off on average, and mostly too high. The tests of the method as it's run here weren't blind: the calculation, and our rules for which values count, were refined after results on those cases had been seen, though nothing was fitted to them."}, "values": {"host_band_gap_eV": 0.8, "stable_charges": null, "transition_levels": [{"charges": "+2/+1", "above_valence_band_eV": null, "below_conduction_band_eV": null}, {"charges": "+1/0", "above_valence_band_eV": null, "below_conduction_band_eV": null}]}}, "DD-RSH-CAM": {"method": {"name": "DD-RSH-CAM supercell at one k-point, with the atoms relaxed from where r²SCAN+rVV10 left them after a search in PBEsol, and corrected for its size, with r²SCAN+rVV10's changes of energy in a larger supercell of 128 atoms at four k-points", "program": "Our DFT code, after the semilocal runs in VASP 6.6.1, with our own scripts for the search, the relaxations and the size correction", "known_error": "As it's run here, against 31 measured levels of 4d and 5d metals on a site (21 in Si or Ge), this method was 0.17 eV off on average, or 13% of the gap (32% at worst), and mostly too high, where guessing mid-gap is 25% off. Any that it didn't find in the gap (6) count as at its edge. That passed our mark. It gave no value for 2 more. For impurities of all sorts it missed our pass mark in Ge, since it lacked over a fifth of the levels and it often mistook the change from one guest to another: 30 levels were 23% of the gap off on average, and mostly too high. The tests of the method as it's run here weren't blind: the calculation, and our rules for which values count, were refined after results on those cases had been seen, though nothing was fitted to them."}, "values": {"host_band_gap_eV": 0.59, "stable_charges": null, "transition_levels": [{"charges": "+2/+1", "above_valence_band_eV": null, "below_conduction_band_eV": null}, {"charges": "+1/0", "above_valence_band_eV": null, "below_conduction_band_eV": null}]}}}, "agreement": "This defect has settled charges or levels only in r²SCAN+rVV10, so no other functional confirms them.", "formation_energy_from_the_elements_in_mid_gap": {"about": "The guest comes from its element at 0 K, and any atom that it replaces returns to its own, so no compound limits their chemical potentials. The Fermi level is in the middle of HSE06's gap, and each method has its own lowest charge there. The elements have r²SCAN's structures and magnetic orders in each method, but for weak moments and moves worth under 0.05 eV, and any change that r²SCAN found in a larger supercell is added in each. Unless it's noted otherwise, the r²SCAN and rev-vdW-DF2 values are VASP's, shifted by our DFT code's difference from it on single points in r²SCAN. The HSE06 value comes from the same code and supercells as its levels, with no dispersion forces. The rev-vdW-DF2 value comes from single points in VASP on r²SCAN's structures and spins, at each charge within 0.5 eV of the lowest in r²SCAN. HSE06's and rev-vdW-DF2's formation energies haven't been checked against measurements.", "r²SCAN+rVV10": {"program": "VASP, shifted towards our DFT code", "charge": 2, "energy_eV": 2.4}, "HSE06": {"no_value": "It isn't settled in this method."}, "rev-vdW-DF2": {"program": "VASP, shifted towards our DFT code", "charge": 2, "energy_eV": 2.62}, "agreement": {"on_the_sign": "they agree", "spread_eV": 0.22, "spread_as_percent_of_the_mean_size": 9}}, "explaining_quantities": {"about": "These are for the first supercell, and the charges that came out stable, except those whose energy is only an estimate. Each functional relaxes from the last one's structure, and stops once it's predicted to gain under 8 meV more (16 in r²SCAN, after its first step), so distances may be a few hundredths of an Å off its own minimum, or still the last one's. One k-point can split bonds that should be equal, by as much as 6% for a soft centre in a narrow gap, and so a splitting of that size doesn't show a real distortion. A guest's move off its site may be false too. Orbitals are Kohn–Sham ones at the supercell's one k-point, which misses the band edges, and count from that functional's own valence-band top with no correction for the cell's charge, so they aren't transition levels. The nearest atoms needn't all be bonded.", "host_band_edges_on_r²SCAN+rVV10's_structure_with_the_mean_potentials_aligned": {"r²SCAN+rVV10": {"valence_band_top_eV": 0.0, "conduction_band_bottom_eV": 0.6}, "HSE06": {"valence_band_top_eV": -0.15, "conduction_band_bottom_eV": 0.66}}, "host_static_permittivity_in_r²SCAN_principal_values": [217.1, 217.1, 217.1], "r²SCAN+rVV10": {"moments_and_shares": "within VASP's atomic spheres", "nearest_atoms_of_the_replaced_atom_Å": {"S": [2.97, 2.97, 2.97, 2.97, 2.97, 2.97]}, "by_charge": {"+2": {"nearest_atoms_Å": {"S": [2.47, 2.47, 2.5, 2.5, 2.5, 2.5]}, "guest_off_its_site_Å": 0.0, "largest_move_of_a_host_atom_Å": 0.5, "the_cell's_moment_μB": 3, "moment_on_the_guest_μB": 2.25, "highest_filled_orbital": {"eV": -0.18, "percent_on_the_guest": 25}, "lowest_empty_orbital": {"eV": 0.83, "percent_on_the_guest": 13}}}}, "HSE06": {"moments_and_shares": "Hirshfeld's and Voronoi's, in our DFT code", "nearest_atoms_of_the_replaced_atom_Å": {"S": [2.97, 2.97, 2.97, 2.97, 2.97, 2.97]}, "by_charge": {"+2": {"is_settled": false, "nearest_atoms_Å": {"S": [2.44, 2.44, 2.47, 2.47, 2.47, 2.48]}, "guest_off_its_site_Å": 0.01, "largest_move_of_a_host_atom_Å": 0.53, "the_cell's_moment_μB": 3, "moment_on_the_guest_μB": 2.15, "highest_filled_orbital": {"eV": -0.27, "percent_on_the_guest": 11}, "lowest_empty_orbital": {"eV": 1.09, "percent_on_the_guest": 4}}}}, "DD-RSH-CAM": {"moments_and_shares": "Hirshfeld's and Voronoi's, in our DFT code", "nearest_atoms_of_the_replaced_atom_Å": {"S": [2.97, 2.97, 2.97, 2.97, 2.97, 2.97]}, "by_charge": {"+2": {"is_settled": false, "nearest_atoms_Å": {"S": [2.44, 2.44, 2.48, 2.48, 2.48, 2.48]}, "guest_off_its_site_Å": 0.0, "largest_move_of_a_host_atom_Å": 0.53, "the_cell's_moment_μB": 3, "moment_on_the_guest_μB": 2.2, "highest_filled_orbital": {"eV": -0.35, "percent_on_the_guest": 7}, "lowest_empty_orbital": {"eV": 0.91, "percent_on_the_guest": 4}}}}}, "structure": {"host": {"relaxed_in": "r²SCAN+rVV10", "relaxed_by": "our DFT code", "cell": {"a": 5.942}, "sites": [["Pb", "4a", 0, 0, 0], ["S", "4b", 0.5, 0.5, 0.5]], "starting_structure": "a measured one from the Crystallography Open Database"}, "defect_in_r²SCAN+rVV10": {"supercell_vectors_Å": [[8.913, 0.0, -8.913], [0.0, 8.913, -8.913], [8.913, 8.913, 0.0]], "the_16_nearest_atoms_from_the_guest_by_charge_Å": {"+2": [["S", 0.0, 2.47, 0.0], ["S", 0.0, -2.47, 0.0], ["S", 0.01, 0.0, 2.5], ["S", 2.5, 0.0, 0.01], ["S", -2.5, 0.0, 0.0], ["S", -0.01, 0.0, -2.5], ["Pb", 0.0, -2.96, -2.94], ["Pb", -2.94, -2.96, 0.0], ["Pb", 0.01, 2.96, 2.95], ["Pb", 2.95, 2.97, 0.0], ["Pb", 0.0, 2.97, -2.95], ["Pb", -2.95, 2.97, 0.0], ["Pb", 2.96, -2.96, 0.01], ["Pb", 0.01, -2.96, 2.96], ["Pb", -2.97, 0.0, -2.97], ["Pb", 2.97, 0.0, 2.98]]}}}, "notes": {"on all the methods": ["Charges from +5 to −1 were calculated, in a supercell of 54 atoms whose images lie 12.6 Å apart. There, at one mean-value k-point, away from Γ, VASP relaxed 60 defect structures with PBEsol, and then, with r²SCAN+rVV10, the best at each charge that the defect held. A relaxation stops, often at its first step in the second functional, once it is predicted to gain under 4 meV more in the first or 8 meV in the second (16 after its first step), and that gain is counted. One that runs out of steps may have up to 50 meV left. The size correction (after Kumagai and Oba) uses a static permittivity of over 200. Of the structures in PBEsol, 32 began from random distortions, at charges of +5, +4, +3 and +2. Where PBEsol left other forms near the best there, the lowest few were relaxed in r²SCAN+rVV10 too. That stage found no clearly lower state that is counted.", "Only the nearest neighbours are listed, so longer bonds may be left out.", "Every value leaves out spin–orbit coupling, which in r²SCAN+rVV10 narrows the host's gap by 0.48 eV (82%). It is strong in the 5d shell of Re, so any level or spin that involves that shell is less sure.", "The host was relaxed with its symmetry kept. On a coarser k-mesh that both codes took, VASP's gap with the supercell's PAW files differs from our DFT code's in HSE06 by +0.011 eV (+1.4%), and in DD-RSH-CAM by +0.051 eV (+8.7%). The conduction-band bottom is set by our DFT code's gap, so depths below it from VASP's cells would change by as much against VASP's own.", "DD-RSH-CAM's share of exact exchange comes from the electronic permittivity in r²SCAN, and wasn't made self-consistent. Fitted to the screening in the random-phase approximation on r²SCAN's bands, its inverse range is 1.22 Å⁻¹.", "Spin–orbit coupling closes the host's gap in r²SCAN, or nearly does, and may invert its bands, so that gap's change may understate how far the edges move.", "The search can still miss a lower structure. In 91 settled defects of a random sample, twelve further random starting structures at each charge that they held lowered the least energy at some Fermi level by over 0.1 eV in 11, in r²SCAN's first supercell. The median of those falls was 0.4 eV (17% of the gap), and the largest 1.9 eV. Counting unstable charges too, 27 of 424 states fell by over 0.1 eV. This record's values include no such further random structures.", "To scale any error here, 0.1 eV is 12% of this crystal's gap in HSE06. The tests and other runs of ours that the methods' notes cite mostly used earlier builds of the programs."], "on r²SCAN+rVV10": ["Aligned by the mean electrostatic potential, HSE06's valence-band top lies 0.15 eV below r²SCAN+rVV10's, and its conduction-band bottom 0.06 eV above r²SCAN+rVV10's, whose gap is 0.60 eV with the supercell's settings. Unless it is said below, a deep level stays put while those edges move, so its depth changes by that edge's shift.", "With r²SCAN+rVV10, VASP also relaxed the states that are stable or nearly so in a larger supercell, of 128 atoms whose images lie 16.8 Å apart, and corrected them likewise. That changed their energies by +0.04 eV at +5, +0.08 eV at +4, +0.10 eV at +4 with the electron trapped, +0.06 eV at +3 and 0.00 eV at +2. In that cell they and the perfect crystal were last relaxed with four k-points in place of one, which by itself changed their energies by up to 0.12 eV, except that a state with a trapped or a widely spread carrier kept one, and takes that change from a state without it. The results include those changes, while the structures are the first cell's. Any other charge takes the change of the nearest one that was repeated without a trapped carrier. Counting from the valence-band top, the first cell alone gave (+2/+1) not settled; (+1/0) not settled.", "The level (+2/+1) isn't given: a further electron may well be held like the one before it, but this method can't show how deeply. It isn't known whether the defect can turn negative.", "At a charge of +2, with three unpaired electrons and 85% of the atoms' spin on one Re, it has 6 S at 2.47 to 2.50 Å, where Pb had 6 S at 2.97 Å.", "Where Re has a partly filled d or f shell, its levels are less sure, since r²SCAN misplaces such a shell. At a charge of +1 a state with two unpaired electrons lay lowest in PBEsol, but had some of its charge in a band. So the one that was kept, with no unpaired electrons, may be an excited state, and that charge more stable than it seems. At a charge of −1 a state with two unpaired electrons lay lowest in PBEsol, but had some of its charge in a band. So the one that was kept, with no unpaired electrons, may be an excited state, and that charge more stable than it seems.", "These further numbers aren't settled. By r²SCAN+rVV10's own states, at +5, +4, +3, +2, +1 and −1, without the trapped one, (+2/+1) lies 0.93 eV inside the conduction band.", "Whether a charge more negative than +1 is stable isn't known, since that turns on an energy that this method can't give.", "These numbers aren't settled, and are only for information. With the Fermi level at the valence-band top, the formation energy came out at 2.08 eV or less at a charge of +1 and 2.88 eV or less at 0. A bound isn't a run's energy, but that of the next charge with a weakly bound carrier added.", "With the Fermi level at the valence-band top, the formation energy is 1.47 eV at a charge of +4. By these runs that charge is never stable, and in a larger cell the defect may not keep it.", "At a charge of +3, where it isn't stable, the last carriers may be the band's own, which only so small a cell holds near the defect.", "The chemical potentials rest on energies at 0 K in r²SCAN+rVV10, by our DFT code, of the elements, the host and any competing phases, each relaxed within its symmetry and searched for lower magnetic states in small cells. Those phases were picked from lists of known and predicted crystals by earlier calculations and learned potentials' estimates, so one may have been missed. Unmeasured cells that seem to be only the host with a little of the guest weren't counted.", "The potentials depend on a compound of which our lists have no measured structure. If it isn't really so stable, the defect would usually cost less."], "on HSE06": ["Our DFT code then relaxed the perfect cell and nine of the defect's structures in HSE06, on the same lattice but without dispersion forces. The perfect cell's atoms hardly moved. The valence-band top is the perfect cell's highest level, moved by HSE06's step from its k-point to the true top, and the gap of 0.8 eV is HSE06's by our DFT code.", "At each structure's end our DFT code searched for a lower electronic state, with the net spin free. The atoms were held in that search, so it can miss a state that is lower only once they have moved. At a charge of +1 it found a state 0.66 eV lower, with a net moment of 4.0 μB, which isn't counted, since a carrier is in a band or a wide orbital there, which gains too much by exchange with itself in so small a cell.", "With r²SCAN+rVV10, VASP also relaxed the states that are stable or nearly so in a larger supercell, of 128 atoms whose images lie 16.8 Å apart, and corrected them likewise. That changed their energies by +0.04 eV at +5, +0.10 eV at +4, +0.06 eV at +3 and 0.00 eV at +2. In that cell they and the perfect crystal were last relaxed with four k-points in place of one, which by itself changed their energies by up to 0.12 eV, except that a state with a trapped or a widely spread carrier kept one, and takes that change from a state without it. HSE06 wasn't run in that cell, and its energies at those charges are given the same changes. Any other charge takes the change of the nearest one that was repeated without a trapped carrier. Where its own electron is spread and not trapped, that state takes the change of the one without it.", "As the Fermi level rises through the gap, the defect's charge seems to go from +2 to +1, then 0. (+2/+1) isn't settled: at a charge of +1, a further electron may well be held like the one before it, but this method can't show by how much. (+1/0) isn't settled: at a charge of +1, a further electron may well be held like the one before it, but this method can't show by how much. It isn't known whether the defect can turn negative.", "Counting from the valence-band top, the study from r²SCAN+rVV10's energies, in the same gap, has (+2/+1) not settled; (+1/0) not settled. Not all of that study's levels are settled.", "At a charge of +2, with three unpaired electrons and 72% of the atoms' spin on one Re, it has 6 S at 2.44 to 2.48 Å, where Pb had 6 S at 2.97 Å.", "In HSE06 some of the charge is in a band at a charge of −1, so that state is left out.", "The defect's own relaxation in HSE06 gained 0.04 eV at +5, 0.01 eV at +4, 0.03 eV at +3, 0.03 eV at +2 and 0.03 eV at +1.", "Where Re has a partly filled d or f shell, its levels are less sure, since its starting structures and spins come from semilocal functionals, and a hybrid too can misplace such a shell.", "These further numbers aren't settled. Another state at a charge of +1 isn't counted, since some of the charge is in a band. If it is counted, then by HSE06's own states, at +5, +4, +3, +2, +1 and −1, (+2/+1) lies 0.16 eV inside the conduction band. The energy of so spread an electron depends on the cell. At its one k-point, the perfect crystal's lowest empty level lies 0.35 eV above the conduction-band bottom, and the electron gains up to 0.09 eV by exchange with itself."], "on DD-RSH-CAM": ["Our DFT code then relaxed the perfect cell and nine of the defect's structures in DD-RSH-CAM, on the same lattice but without dispersion forces. The perfect cell's atoms hardly moved. The valence-band top is the perfect cell's highest level, moved by DD-RSH-CAM's step from its k-point to the true top, and the gap of 0.6 eV is DD-RSH-CAM's by our DFT code. DD-RSH-CAM's share of exact exchange falls from 100% at short range to 7% at long range, which is the inverse of the crystal's electronic permittivity, and is half way between at 0.4 Å.", "At each structure's end our DFT code searched for a lower electronic state, with the net spin free. The atoms were held in that search, so it can miss a state that is lower only once they have moved. At a charge of +1 it found a state 0.82 eV lower, with a net moment of 2.0 μB, which isn't counted, since a carrier is in a band or a wide orbital there, which gains too much by exchange with itself in so small a cell.", "With r²SCAN+rVV10, VASP also relaxed the states that are stable or nearly so in a larger supercell, of 128 atoms whose images lie 16.8 Å apart, and corrected them likewise. That changed their energies by +0.04 eV at +5, +0.10 eV at +4, +0.06 eV at +3 and 0.00 eV at +2. In that cell they and the perfect crystal were last relaxed with four k-points in place of one, which by itself changed their energies by up to 0.12 eV, except that a state with a trapped or a widely spread carrier kept one, and takes that change from a state without it. DD-RSH-CAM wasn't run in that cell, and its energies at those charges are given the same changes. Any other charge takes the change of the nearest one that was repeated without a trapped carrier. Where its own electron is spread and not trapped, that state takes the change of the one without it.", "As the Fermi level rises through the gap, the defect's charge seems to go from +2 to +1, then 0. (+2/+1) isn't settled: at a charge of +1, a further electron may well be held like the one before it, but this method can't show by how much. (+1/0) isn't settled: at a charge of +1, a further electron may well be held like the one before it, but this method can't show by how much. It isn't known whether the defect can turn negative.", "Counting from the valence-band top, the study from r²SCAN+rVV10's energies, in HSE06's gap of 0.8 eV, has (+2/+1) not settled; (+1/0) not settled. Not all of that study's levels are settled.", "At a charge of +2, with three unpaired electrons and 73% of the atoms' spin on one Re, it has 6 S at 2.44 to 2.48 Å, where Pb had 6 S at 2.97 Å.", "In DD-RSH-CAM some of the charge is in a band at a charge of −1, so that state is left out.", "The defect's own relaxation in DD-RSH-CAM gained 0.03 eV at +5, 0.03 eV at +4, 0.03 eV at +3, 0.02 eV at +2 and 0.03 eV at +1.", "Where Re has a partly filled d or f shell, its levels are less sure, since its starting structures and spins come from semilocal functionals, and a hybrid too can misplace such a shell.", "These further numbers aren't settled. Another state at a charge of +1 isn't counted, since some of the charge is in a band. If it is counted, then by DD-RSH-CAM's own states, at +5, +4, +3, +2, +1 and −1, (+2/+1) lies 0.19 eV inside the conduction band. The energy of so spread an electron depends on the cell. At its one k-point, the perfect crystal's lowest empty level lies 0.37 eV above the conduction-band bottom, and the electron gains up to 0.12 eV by exchange with itself."]}, "run_times": ["HSE06 single point, with a search for lower states, in our DFT code (54 atoms): 217 s on 8 vCPUs (AMD EPYC).", "HSE06 relaxation, with a search for lower states, in our DFT code, 10 runs (54 atoms): 83 to 1,671 s each on 8 vCPUs (AMD EPYC, Intel Xeon).", "HSE06 band edges of the host in our DFT code (2 atoms): 6 s on 16 vCPUs (AMD EPYC).", "DD-RSH-CAM single point, with a search for lower states, in our DFT code (54 atoms): 267 s on 8 vCPUs (AMD EPYC).", "DD-RSH-CAM relaxation, with a search for lower states, in our DFT code, 10 runs (54 atoms): 235 to 2,417 s each on 8 vCPUs (AMD EPYC, Intel Xeon).", "DD-RSH-CAM band edges of the host in our DFT code (2 atoms): 12 s on 16 vCPUs (Intel Xeon).", "HSE06 single point of a reference in our DFT code, 2 runs (1 to 2 atoms): 13 to 20 s each on 8 vCPUs (AMD EPYC, Intel Xeon).", "r²SCAN+rVV10 single point, with a search for lower states, in our DFT code, 2 runs (54 atoms): 37 to 70 s each on 8 vCPUs (AMD EPYC).", "r²SCAN+rVV10 single point of a reference in our DFT code, 2 runs (1 to 2 atoms): 6 s each on 8 vCPUs (AMD EPYC, Intel Xeon)."]}